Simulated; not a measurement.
{"formula": "CrAmTeO6", "space_group": "P-31c", "property": "magnetic ordering temperature, exchange couplings and magnons", "method": {"name": "r²SCAN linear response, with a classical Monte Carlo", "program": "The DFT code and UppASD 6.0.2", "known_error": "On insulators it came within a fifth of the measured ordering temperature for 10 of 16 in our first test, but within a quarter for only 3 of 11 in a second, where it gave 0.5 to 5 times the measured one."}, "notes": ["These values belong to the calculated collinear order, which may well not be the real one, and another order would have others.", "The spins are turned slightly, with all the electrons free to relax, and the energy is mapped on E = −Σ J e·e over pairs of unit vectors, so a positive J favours parallel spins.", "The response is on a k-mesh of 64 points, with 372 empty bands and a smearing of 0.05 eV.", "The response leaves out the U with which the crystal was relaxed.", "The Curie–Weiss temperature is much rougher than an ordering temperature, and can have the wrong sign where couplings compete.", "For Cr, Mn, Fe and Ni, r²SCAN's couplings are about 1.1 to 1.7 times too strong (judging by Alaei et al., arXiv:2504.15764). Classical spins order too low, which partly hides that in the temperature.", "The remaining notes are on the crystal's structure and ground state.", "Nearly all the compounds of Am from which the hull is built are copies of like elements' compounds, so a missing competing phase is likelier than usual.", "A partly filled 5f shell has several states in r²SCAN, and a calculation can end in one that is up to 0.1 eV per atom above the lowest, with another gap and another ranking of the magnetic orders. In our tests against measurement, r²SCAN bound trivalent americium too weakly, by about 0.8 eV for each Am atom, and tetravalent by 0.4. So it can make americium divalent where it really isn't.", "The ground state's moments on americium are the spins alone, without the orbital moments that spin–orbit coupling brings. In trivalent americium, the usual kind, the orbital moment cancels the spin, so americium may really have no moment.", "r²SCAN puts the filled 5f levels of americium too high and the empty ones too low, so the real gap may be much wider than r²SCAN's, as it was by 1.5 to 2 eV in our tests of three dioxides.", "With spin–orbit coupling a gap in r²SCAN+U is usually too narrow, so it needn't be nearer the real one than the gap without.", "r²SCAN+U can choose the wrong magnetic order, or give one to a crystal that really has none."], "caution": "Some of these results are doubtful; see the notes after them.", "values": {"neel_temperature_K": null}, "structure": {"cell": {"a": 5.151, "c": 10.153}, "sites": [["Cr", "2c", "1/3", "2/3", 0.25], ["Am", "2b", 0, 0, 0], ["Te", "2d", "2/3", "1/3", 0.25], ["O", "12i", 0.0082, 0.3711, 0.644]], "relaxed_in": "r²SCAN+U (U = 1 eV on Cr)", "starting_structure": "a guess, made by putting other elements into another crystal's structure, with its cell estimated from like compounds, by learned potentials and a fit to DFT's volumes"}, "ground_state": {"method": "r²SCAN+U", "program": "dft", "energy_above_hull_meV_per_atom": 0, "magnetic_order": "antiferromagnetic"}, "notes_on_the_results": {"notes": ["Because of the f moments of Am, none of the figures below is given as a value.", "In this calculation it is an insulator. Its spins are Cr 2.95 and Am 6.01 μB, with what they induce around them. Spin–orbit coupling is left out, and the functional describes the f moments of Am badly, so what follows may be far from the truth.", "The chief couplings in meV, each with the first atom's number of such neighbours and how their spins lie: Cr–Am +3.33 (2 at 3.91 Å, parallel), +1.42 (2 at 3.91 Å, parallel), −0.48 (2 at 3.91 Å, opposed), −0.11 (2 at 6.47 Å, opposed), −0.07 (4 at 6.47 Å, opposed); Cr–Cr −1.74 (6 at 5.15 Å, 67% opposed); Am–Am +0.15 (2 at 5.15 Å, parallel), +0.06 (2 at 5.15 Å, opposed), −0.01 (2 at 5.15 Å, opposed), +0.25 (6 at 7.23 Å, 67% opposed), −0.02 (6 at 7.23 Å, 67% opposed).", "All of one atom's couplings add up to: Cr +14.2, Am +10.4 meV. In such a sum each counts as positive where it favours this order. The model fades them out between 7 and 14 Å, and each sum is of the faded ones, though the chief couplings are given whole. Pairs that the crystal's symmetry relates have different couplings in this order, which no Heisenberg model on a rigid lattice would give. One cause may be that the order strains the cell, so that the pairs' lengths differ from those listed by up to 0.03 Å. The couplings are therefore averaged for all but the magnons, and then add up to: Cr +6.96, Am +2.40 meV. In the model, parallel spins lie 0.49 meV per spin above this order, with the structure held.", "Cooled in UppASD, the model ends in a spiral or canted state, 0.41 meV per spin below this order. That gain is 14.8% of the cooled state's energy. In that state the Cr–Am pairs at 3.91 Å that are opposed in this order have a mean cosine of +0.02, and the Cr–Cr pairs at 5.15 Å that are opposed in this order have a mean cosine of −0.57.", "In a classical Monte Carlo (UppASD) the cooled state orders at 10 K, against 22 K in mean field. That state isn't the collinear order that was calculated. Couplings from small turns may not hold so far from the calculated order, so they suggest only that turning some spins would lower it. The Curie–Weiss temperature is +22 K for these classical spins.", "In our tests this response put near neighbours' couplings up to about 4 meV too far in favour of the order that it started from. With couplings as weak as these, that can decide whether the order is stable, and raise its temperature and its magnons' energies and speeds.", "With the same couplings, quantum spins that all had one S would have mean-field and Curie–Weiss temperatures (S + 1)/S times as large as these classical ones. But the model's moments differ in size, and if the real spins do too, no such factor holds.", "The remaining notes are on the crystal's structure and ground state.", "In its magnetic order, a distortion strains the crystal by up to 0.7% and shifts atoms by up to 0.02 Å, which is averaged out in the structure that is given.", "The ground state's band edges weren't searched for again with spin–orbit coupling, so its gap with that may be too wide."]}, "run_times": {"this_property": ["r²SCAN single point (36 atoms, 45 k-points, spin-polarised, light settings): 50 s on 16 vCPUs (Intel Xeon).", "r²SCAN single point with exchange couplings (36 atoms, 64 k-points, spin-polarised): 40 min on 32 vCPUs (Intel Xeon).", "UppASD, classical Heisenberg Monte Carlo temperature scan with the model's ground state and spin waves (8 spins and 792 couplings per cell, supercells of some thousands of spins): 42 s on 16 vCPUs (AMD EPYC).", "Together these used 22 vCPU-hours."]}}